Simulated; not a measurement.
{"formula": "TiTaMn2Rh2Al2", "space_group": "P-4m2", "property": "relaxed structure and formation energy", "method": {"name": "r²SCAN", "program": "dft", "known_error": "On magnetic metals in our tests, it missed measured formation enthalpies by 0.08 eV per atom and volumes by 2% on average. Its competing phases and elements may have used any of our builds. Put on one zero, their energies agreed within 0.13 meV per atom in nine of ten, but about one magnetic run in fifty ended in another state."}, "notes": ["A learned potential took the relaxation's first steps, and DFT finished it. No distortion of lower symmetry was looked for, except any that an order of spins or orbitals brings, so the crystal may be unstable against one.", "The values with spin–orbit coupling rest on a further run, with no atom moved and the spins started along c. All the others leave it out.", "The hull is built from a list of measured and predicted phases of these elements, in the same method. Most of those were relaxed by a learned potential and then loosely by DFT, which in a few left the potential's cell as it was.", "In our tests the cohesive energies of 22 transition metals missed by 0.4 eV per atom on average, and a compound carries its elements' errors in proportion.", "A label such as Al1 counts that element's sites, in the structure's order.", "Our list of phases has no other structure of this formula, so none was compared.", "r²SCAN can give a metal moments that are too large, or that the real one lacks, and can choose the wrong order."], "caution": "Some of these results are doubtful; see the notes after them.", "values": {"formation_energy_eV_per_atom": -0.585, "energy_above_hull_meV_per_atom": 83, "cohesive_energy_eV_per_atom": 5.23, "band_gap_eV": 0.0, "states_at_fermi_level_per_eV_per_atom": 0.05, "unenhanced_sommerfeld_coefficient_mJ_per_K2_per_mol_of_atoms": 0.11, "density_g_per_cm3": 9.07, "volume_Å3_per_atom": 13.69, "magnetic_order": "ferromagnetic", "kind_of_order_is_decided_in_this_method": true, "net_moment_μB_per_formula_unit": 1.0, "formation_energy_with_spin_orbit_eV_per_atom": -0.587, "band_gap_with_spin_orbit_eV": 0.0, "states_at_fermi_level_with_spin_orbit_per_eV_per_atom": 0.05, "dimensions_of_bonding": 3, "is_polar": false, "nearest_neighbours_Å": {"Rh–Al": 2.59, "Ti–Rh": 2.59, "Mn–Al": 2.6, "Ti–Mn": 2.6, "Ta–Mn": 2.62}, "neighbours": {"Ti": "4 Rh at 2.59 Å, 4 Mn at 2.60 Å and 6 Al (2 at 2.99 and 4 at 3.02 Å)", "Ta": "4 Mn at 2.62 Å, 4 Rh at 2.63 Å and 6 Al (2 at 2.99 and 4 at 3.02 Å)", "Mn": "2 Ti at 2.60 Å, 4 Al (2 at 2.60 and 2 at 2.62 Å), 2 Ta at 2.62 Å and 6 Rh (1 at 2.96, 4 at 3.02 and 1 at 3.03 Å)", "Rh": "2 Ti at 2.59 Å, 4 Al (2 at 2.59 and 2 at 2.63 Å), 2 Ta at 2.63 Å and 6 Mn (1 at 2.96, 4 at 3.02 and 1 at 3.03 Å)", "Al1": "4 Rh at 2.59 Å, 4 Mn at 2.60 Å, 2 Ta at 2.99 Å and 4 Ti at 3.02 Å", "Al2": "4 Mn at 2.62 Å, 4 Rh at 2.63 Å, 2 Ti at 2.99 Å and 4 Ta at 3.02 Å"}, "lowest_mixture_of_other_formulas": [{"formula": "RhAl", "space_group": "Pm-3m", "share_of_atoms": 0.25, "formation_energy_eV_per_atom": -1.167, "structure_is_from": "the Materials Project"}, {"formula": "TaMn", "space_group": "Pm-3m", "share_of_atoms": 0.25, "formation_energy_eV_per_atom": -0.131, "structure_is_by_analogy": true}, {"formula": "Rh2TiAl", "space_group": "I4/mmm", "share_of_atoms": 0.25, "formation_energy_eV_per_atom": -1.077, "structure_is_from": "OQMD"}, {"formula": "Mn2TiAl", "space_group": "Fm-3m", "share_of_atoms": 0.25, "formation_energy_eV_per_atom": -0.299, "structure_is_from": "the Materials Project"}], "energy_above_that_mixture_meV_per_atom": 83}, "structure": {"cell": {"a": 4.277, "c": 5.985}, "sites": [["Ti", "1a", 0, 0, 0], ["Ta", "1c", 0.5, 0.5, 0.5], ["Mn", "2g", 0, 0.5, 0.2484], ["Rh", "2g", 0, 0.5, 0.7545], ["Al", "1b", 0.5, 0.5, 0], ["Al", "1d", 0, 0, 0.5]], "relaxed_in": "r²SCAN", "before_relaxation": {"source": "a calculated one from the Open Quantum Materials Database", "space_group": "P-4m2", "cell": {"a": 4.276, "c": 6.041}, "sites": [["Ti", "1a", 0, 0, 0], ["Ta", "1c", 0.5, 0.5, 0.5], ["Mn", "2g", 0, 0.5, 0.2476], ["Rh", "2g", 0, 0.5, 0.754], ["Al", "1b", 0.5, 0.5, 0], ["Al", "1d", 0, 0, 0.5]]}}, "notes_on_the_results": {"notes": ["The states at the Fermi level are averaged over about 0.1 eV. Its bands overlap so little that this average may be what gives it most of them, so they and the Sommerfeld coefficient are only rough.", "The formation energy is relative to ω-Ti (lower in r²SCAN than its usual form), bcc Ta, antiferromagnetic δ-Mn (lower in r²SCAN than its usual form), fcc Rh and fcc Al.", "In its magnetic order, a distortion shifts atoms by up to 0.06 Å, which is averaged out in the structure that is given.", "It has no gap, as the valence and conduction bands overlap, by at least 0.05 eV.", "With spin–orbit coupling it has no gap, as the valence and conduction bands, of both spins together, overlap by at least 0.05 eV. Without it there is none, as they overlap by at least 0.05 eV. The two overlaps come from different k-points, so a change in them needn't all be the coupling's."]}, "run_times": {"relaxation_and_ground_state": ["The learned potential PET-OMat, first guess at the structure, which DFT may not use (8 atoms): 16 s on 4 vCPUs (AMD EPYC).", "r²SCAN single point, 11 runs: from 6 s (8 atoms, 392 k-points, light settings) to 69 s (16 atoms, 196 k-points, spin-polarised, light settings) on 4 vCPUs (AMD EPYC), summing to 3.7 min.", "r²SCAN single point, 15 runs (spin-polarised): from 8 s (16 atoms, 196 k-points, light settings) to 98 s (32 atoms, 216 k-points) on 16 vCPUs, summing to 12 min.", "r²SCAN relaxation, 7 runs (spin-polarised): from 20 s (16 atoms, 196 k-points, 6 steps) to 5.1 min (32 atoms, 90 k-points, 7 steps) on 16 vCPUs, summing to 8.7 min.", "r²SCAN single point, 2 runs (8 atoms, spin-polarised, light settings): 34 s (400 k-points) and 39 s (392 k-points) on 4 vCPUs (AMD EPYC).", "r²SCAN single point with band energies, 2 runs (32 atoms, 6×6×6 k-mesh, spin-polarised): 91 s (bands at 8 k-points) and 2.1 min (bands at 59 k-points) on 16 vCPUs (Intel Xeon).", "r²SCAN single point with density of states (32 atoms, 75 k-points, 600-point k-mesh for the density of states, spin-polarised): 40 s on 16 vCPUs (AMD EPYC).", "r²SCAN+SOC single point with density of states (32 atoms, 75 k-points, 600-point k-mesh for the density of states): 3.9 min on 16 vCPUs (Intel Xeon).", "r²SCAN+SOC single point with band energies (32 atoms, 75 k-points, bands at 13 k-points): 2.5 min on 16 vCPUs (Intel Xeon).", "Together these used 8.7 vCPU-hours."]}}